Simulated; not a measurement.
{"what": "The passage of one Mg atom through monolayer h-BN with a single B vacancy whose 3 rim atoms are replaced by O.", "series": ["Metals through monolayer h-BN with a single B vacancy whose 3 rim atoms are replaced by O (the metal changes)", "Mg through openings in monolayer h-BN (the opening changes)"], "method": "Plane-wave PAW DFT in our DFT code, with a smooth cutoff about 540 eV, Gaussian smearing of 0.01 eV, a dipole correction and a search for lower electronic states at each minimum and top. Structures, and every value that names no other method, are from r²SCAN+rVV10 on Γ alone, at its own lattice constant. The values of HSE06+rVV10, rev-vdW-DF2, RPBE are single points at those structures, and not their own minima or saddles. HSE06's rVV10 has our DFT code's own fitted damping. RPBE has no dispersion. The periodic cell is neutral, with one guest, and the sheet free-standing, with no substrate, metal film or field. Energies are static, with no zero-point or thermal terms, and with collinear spin and no spin–orbit coupling.", "search": "The learned potential PET-MAD-S 1.6 proposed the structures: it dropped the atom on up to ten spots of each face (or of one, where they're alike) and put it at 16 random places in the sheet, all within 2.3 Å of the defect's middle, and relaxed 10 ways through, of which 1 had its minima relaxed in DFT. The minima and tops given here were then relaxed in r²SCAN+rVV10, with every atom free and the cell fixed, the tops by a climbing elastic band. The atom was also dropped into the widest channel in r²SCAN+rVV10 itself. The path is the lowest over all those hops, which may be joined through copies by symmetry. Hops that looked far lower than the highest weren't climbed. No path was tried on which the atom stays behind in place of one of the sheet's, so a lower route may exist.", "lab_check": "The barriers are unchecked, as we found no measured one for a metal's passage through a known opening. Against related measurements, mostly on supported sheets or bulk crystals, r²SCAN+rVV10 missed two of our marks. Taking a top under the free atom's energy plus 0.3 eV as passable, it gave 4 of 5 reported outcomes (3 of them inferred with DFT's help), but not the only one that was blocked, Au at bilayer silica. For K on graphene it gave a binding 46% (0.46 eV) stronger, and a height just over 7% lower, than those on graphite, against marks of 25% and 7%. It met our marks on 6 bond lengths in graphene's holes (1.2% off on average; 4 are EXAFS fits of N-doped carbon powders) and on adatoms' sites and magnetism (5 of 6 right, but not Co's site).", "known_errors": "The search can miss a lower path or minimum. A second one, with other random starts and twice the effort, moved 5 of 58 random cases' barriers by over 0.1 eV: one down by 0.4 eV (53%), and four up by 8 to 14%. Another learned potential led DFT to a barrier over 0.1 eV lower in 2 of 27 (by 4 to 5%), and to such a deeper minimum in 1 of 28 (by 7% of its binding). Cells about twice as large moved 10 barriers by 0.05 eV on average (1.5% of their mean, but 45% of the smallest), and their binding energies by up to 7%, though the cases that depend most on the k-mesh weren't among them. In 4 cases VASP, on the same structures, differed by up to 0.02 eV in the barrier (at most 8%) and up to 0.13 eV in the binding energy (29% of that one).", "definitions": "A minimum counts if the guest has pulled none of the sheet's atoms from its place and lies within 3.1 Å of the defect's axis, or else only where no other was found. A landing is the lowest such one that an atom dropped from that side relaxed into, which can lie within the sheet, or at which the proposed paths stopped at over 0.5 Å from the middle on that side, if the way from there has the same top. A barrier is the path's top over that landing, so it leaves out the energy to get away again afterwards. The binding energy is the free atom's and the empty sheet's, less that of the deepest minimum that counts, which needn't lie on the path. A height is over the sheet's middle plane, as that lies about the atom. The solid metal is hcp Mg.", "empty_sheet": {"cell": "O3B35N33", "unstrained_lattice_constant_A": 2.499, "faces_are_alike": true, "widest_straight_channel_radius_to_the_nuclei_A": 1.54, "buckling_A": 0.01, "cell_moment_muB": {"r²SCAN+rVV10": 0.0, "HSE06+rVV10": 0.0, "rev-vdW-DF2": 0.0, "RPBE": 0.0}, "highest_filled_and_lowest_empty_level_from_the_upper_vacuum_eV": {"r²SCAN+rVV10": [-6.14, -0.83], "HSE06+rVV10": [-6.69, -1.02]}, "about": "This is the lowest form that was found from starts near the plain cut. One whose atoms have hopped to other sites could be lower.", "largest_move_as_the_opening_relaxed_A": 0.1}, "free_atom_moment_muB": {"r²SCAN+rVV10": 0.0, "HSE06+rVV10": 0.0, "rev-vdW-DF2": 0.0, "RPBE": 0.0}, "energies": {"barrier_from_above_eV": {"r²SCAN+rVV10": 2.62, "HSE06+rVV10": 2.91, "rev-vdW-DF2": 2.7, "RPBE": 2.77}, "binding_energy_eV": {"r²SCAN+rVV10": 0.17, "HSE06+rVV10": 0.19, "rev-vdW-DF2": 0.17, "RPBE": -0.09}, "top_over_the_free_atom_eV": {"r²SCAN+rVV10": 2.45, "HSE06+rVV10": 2.72, "rev-vdW-DF2": 2.53, "RPBE": 2.86}, "deepest_minimum_over_the_solid_metal_eV": {"r²SCAN+rVV10": 1.64}, "top_over_the_solid_metal_eV": {"r²SCAN+rVV10": 4.26}, "deepest_minimum_over_an_adatom_on_the_perfect_sheet_eV": {"r²SCAN+rVV10": -0.03, "HSE06+rVV10": -0.03, "rev-vdW-DF2": -0.02, "RPBE": 0.03}, "top_over_an_adatom_on_the_perfect_sheet_eV": {"r²SCAN+rVV10": 2.59, "HSE06+rVV10": 2.88, "rev-vdW-DF2": 2.68, "RPBE": 2.8}}, "agreement": {"barrier_from_above": "The 4 functionals span 0.29 eV (11% of r²SCAN+rVV10's value), and agree on the sign.", "binding_energy": "The 4 functionals span 0.28 eV (165% of r²SCAN+rVV10's value), and differ in sign.", "top_over_the_free_atom": "The 4 functionals span 0.41 eV (17% of r²SCAN+rVV10's value), and agree on the sign."}, "rates": {"about": "log₁₀ of the passages a second of an atom at the upper landing, by Arrhenius's law with an assumed, and not calculated, attempt frequency of 10¹³ per second. It leaves out getting away on the far side, and the atom's leaving by easier ways.", "at_100_C": {"r²SCAN+rVV10": -22.4, "HSE06+rVV10": -26.3, "rev-vdW-DF2": -23.5, "RPBE": -24.4, "spread_in_decades": 3.9}, "at_400_C": {"r²SCAN+rVV10": -6.6, "HSE06+rVV10": -8.8, "rev-vdW-DF2": -7.2, "RPBE": -7.7, "spread_in_decades": 2.2}}, "landing_from_above": {"height_A": 3.03, "nearest_neighbours_A": {"O": [3.4, 3.4, 3.4]}, "guest_hirshfeld_moment_muB": 0.0, "guest_bader_charge_e": 0.08, "largest_move_of_a_sheet_atom_A": 0.02, "cell_moment_muB": {"r²SCAN+rVV10": 0.0, "HSE06+rVV10": 0.0, "rev-vdW-DF2": 0.0, "RPBE": 0.0}, "highest_filled_and_lowest_empty_level_from_the_upper_vacuum_eV": {"r²SCAN+rVV10": [-4.51, -1.31], "HSE06+rVV10": [-4.73, -1.24]}}, "top_of_the_path": {"height_A": 1.01, "nearest_neighbours_A": {"O": [1.84, 1.94, 1.94]}, "guest_hirshfeld_moment_muB": 0.15, "guest_bader_charge_e": 1.62, "largest_move_of_a_sheet_atom_A": 1.45, "cell_moment_muB": {"r²SCAN+rVV10": 0.0, "HSE06+rVV10": 0.0, "rev-vdW-DF2": 0.0, "RPBE": 0.0}, "highest_filled_and_lowest_empty_level_from_the_upper_vacuum_eV": {"r²SCAN+rVV10": [-3.12, -2.57], "HSE06+rVV10": [-3.36, -2.19]}, "energy_of_bending_the_sheet_alone_eV": 5.71}, "path": {"about": "From above to below, in r²SCAN+rVV10. Energies count from the landing from above, and the images' include the smearing's entropy.", "steps": [{"minimum_eV": 0.0, "height_A": 3.03, "nearest_neighbours_A": {"O": [3.4, 3.4, 3.4]}}, {"hop": "climbed", "top_eV": 2.62, "images_height_A": [3.03, 2.28, 1.57, 1.01, 0.15, -0.83, -1.53, -2.35, -3.03], "images_eV": [0.0, 0.05, 0.64, 2.62, 2.51, 1.57, 0.44, 0.05, 0.0], "images_cell_moment_muB": [0.0, 0.0, 0.0, 0.0, 0.0, 0.0, 0.0, 0.0, 0.0]}, {"minimum_eV": 0.0, "height_A": -3.03, "nearest_neighbours_A": {"O": [3.4, 3.4, 3.4]}}], "crosses_this_far_from_the_axis_A": 0.4}, "structures": {"about": "Cartesian positions in Å, from r²SCAN+rVV10, of the guest and of 24 of the sheet's atoms about its way.", "cell": [[14.996, 0.0, 0.0], [-7.498, 12.987, 0.0], [0.0, 0.0, 14.0]], "empty": ["O 1.34 -0.77 0.00", "B -1.22 2.17 0.00", "O 0.00 1.54 0.00", "N -1.25 3.62 0.00", "B 1.27 -2.14 0.00", "N 2.51 -2.89 0.00", "B 2.49 -0.03 0.00", "N 3.76 -0.73 0.00", "B 1.22 2.17 0.00", "N 2.46 1.42 0.00", "B 0.00 4.34 0.00", "N 1.25 3.62 0.00", "B 3.76 -2.17 0.00", "B 3.72 2.15 0.00", "N -3.76 -0.73 0.00", "B -3.76 -2.17 0.00", "N -2.51 -2.89 0.00", "B -2.49 -0.03 0.00", "O -1.34 -0.77 0.00", "B -3.72 2.15 0.00", "N -2.46 1.42 0.00", "B 0.00 -4.30 0.00", "B -1.27 -2.14 0.00", "N 0.00 -2.84 0.00"], "landing_from_above": ["Mg 0.01 0.00 3.04", "O 1.34 -0.77 0.01", "B -1.22 2.18 0.00", "O 0.00 1.54 0.01", "N -1.25 3.62 -0.01", "B 1.27 -2.14 0.01", "N 2.51 -2.89 0.01", "B 2.49 -0.03 0.01", "N 3.76 -0.73 0.01", "B 1.22 2.18 0.00", "N 2.46 1.42 0.01", "B 0.00 4.34 -0.01", "N 1.25 3.62 -0.01", "B 3.76 -2.17 0.01", "B 3.72 2.15 0.00", "N -3.76 -0.73 0.02", "B -3.76 -2.17 0.01", "N -2.51 -2.89 0.01", "B -2.49 -0.03 0.01", "O -1.34 -0.77 0.01", "B -3.72 2.15 0.01", "N -2.46 1.42 0.01", "B 0.00 -4.30 0.00", "B -1.27 -2.14 0.01", "N 0.00 -2.84 0.01"], "top_of_the_path": ["Mg 0.00 0.19 1.28", "O 1.35 -0.82 0.33", "B -0.98 2.19 0.14", "O 0.00 2.03 1.36", "N -1.22 3.64 -0.10", "B 1.28 -2.21 0.14", "N 2.51 -2.91 -0.01", "B 2.52 0.00 0.16", "N 3.74 -0.73 0.02", "B 0.98 2.19 0.14", "N 2.37 1.41 0.18", "B 0.00 4.38 -0.15", "N 1.22 3.64 -0.10", "B 3.76 -2.17 -0.04", "B 3.66 2.14 0.09", "N -3.74 -0.73 0.02", "B -3.76 -2.17 -0.03", "N -2.51 -2.91 -0.01", "B -2.52 0.00 0.16", "O -1.35 -0.82 0.33", "B -3.66 2.14 0.09", "N -2.37 1.41 0.18", "B 0.00 -4.35 0.03", "B -1.28 -2.21 0.14", "N 0.00 -2.87 0.14"]}, "run_times": ["relaxation with r²SCAN+rVV10 in our DFT code (2 atoms): 4 s on 8 vCPUs (AMD EPYC).", "starting structures, relaxed by the learned potential PET-MAD-S 1.6 (71 atoms): 59 s on 4 vCPUs (AMD EPYC).", "r²SCAN+rVV10 relaxations in our DFT code, with searches for lower electronic states, 9 runs (71 to 72 atoms): 30 to 142 s each on 16 vCPUs (AMD EPYC, Intel Xeon).", "a search for resting places and paths, by the learned potential PET-MAD-S 1.6 (72 atoms): 363 s on 8 vCPUs (Intel Xeon).", "r²SCAN+rVV10 climbing elastic band in our DFT code, with a search for lower electronic states at its top, 2 runs (72 atoms): 507 to 931 s each on 16 vCPUs (AMD EPYC, Intel Xeon).", "single points in our DFT code, with searches for lower electronic states, by r²SCAN+rVV10, rev-vdW-DF2, RPBE, 4 runs (1 to 72 atoms): 46 to 536 s each on 16 vCPUs (AMD EPYC, Intel Xeon).", "HSE06+rVV10 single point in our DFT code, started from r²SCAN+rVV10's, with searches for lower electronic states, 2 runs (72 atoms): 277 to 749 s each on 16 vCPUs (AMD EPYC, Intel Xeon).", "single points in our DFT code, with searches for lower electronic states, by r²SCAN+rVV10 (71 atoms): 49 s on 16 vCPUs (Intel Xeon).", "HSE06+rVV10 single point in our DFT code, started from r²SCAN+rVV10's, with searches for lower electronic states, 2 runs (1 to 71 atoms): 12 to 20 s each on one H200.", "r²SCAN+rVV10 relaxation of the solid metal in our DFT code (2 atoms): 24 s on 8 vCPUs (AMD EPYC)."]}